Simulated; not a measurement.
{"material": "amorphous Al₂Si₂O₇ on monolayer MoS₂", "family": "amorphous insulators on monolayer channels", "design": {"channel": "MoS2", "host": "Al", "guest": "Si", "share": 0.5, "nitrogen": 0}, "what": "one cell of amorphous Al₂Si₂O₇", "formula": "Al22O77Si22", "method": "Quenched from the melt with the learned potential PET-MAD, which also gave the vibrations, and relaxed with its cell in r²SCAN (our DFT code). The gap with vibrations is from one snapshot, so its difference from the gap at rest is noisy. A gap is at Γ. It passes over one filled level for every 20 anions, and up to as many empty ones that are spread over fewer than ten atoms. The optical permittivity is from r²SCAN in VASP.", "check_against_measurements": {"summary": "This method failed its check, against 20 barriers for holes by photoemission on MoS₂ and WS₂ of one or more layers. A change of insulator was 1.31 eV off (root mean square), where 0.5 was allowed and predicting no change gives 1.28. The values were 1.0 eV off, and the worst, one each of TiO₂ and ZnO, 2.5 eV. Three changes of channel on silica were 0.95 eV off, against 0.57. Six conduction edges by internal photoemission were from 0.4 eV too low to 1.4 eV too high. These figures are from before hydrogen was tethered to the anions in the melt. The channel's gap, which the barrier for electrons subtracts, is unchecked, as are the density, the permittivity and the bonds.", "properties": {}}, "caveats": ["By our own rule, a cell is partly crystallised if its cations' strongest Bragg peak is over half a perfect crystal's. Glassy ones have 0.15 to 0.4 of it, and some lie between.", "The hybrid's gaps of these glasses can miss those of real films by about 2 eV either way. Silica's is 9.9 eV against a measured 8.9 (Afanas'ev and Stesmans, 2000)."], "quench_ps": 13.8, "partly_crystallised": false, "density_g_cm3": 2.332, "optical_permittivity_zz": 2.25, "gap_ev": {"r2scan": 4.85, "hse06": 5.946, "dielectric_dependent_pbe0": 8.693, "dielectric_dependent_pbe0_with_vibrations": 8.47}, "cations": {"Al": {"anions_around": 4.136, "median_bond_angstrom": 1.778}, "Si": {"anions_around": 4.0, "median_bond_angstrom": 1.62}}, "largest_force_left_ev_angstrom": 0.039, "structure_from_learned_potential": {"lattice_angstrom": [[12.007, 0.0, 0.0], [0.0, 12.007, 0.0], [0.0, 0.0, 12.007]], "sites_fractional": [["O", 0.3519, 0.7376, 0.2564], ["Al", 0.6204, 0.1988, 0.1169], ["O", 0.4054, 0.002, 0.9316], ["O", 0.7373, 0.7104, 0.1248], ["Al", 0.6324, 0.7918, 0.1732], ["O", 0.1234, 0.3464, 0.4584], ["Al", 0.0072, 0.9549, 0.9439], ["O", 0.4087, 0.5451, 0.3844], ["O", 0.2623, 0.8307, 0.6136], ["Al", 0.565, 0.5103, 0.7382], ["O", 0.6922, 0.861, 0.4819], ["O", 0.8044, 0.5637, 0.4663], ["O", 0.8241, 0.411, 0.3096], ["O", 0.2006, 0.6305, 0.3799], ["O", 0.5411, 0.3013, 0.0332], ["O", 0.1608, 0.0304, 0.6274], ["O", 0.3586, 0.604, 0.0829], ["O", 0.9169, 0.223, 0.0822], ["Si", 0.8633, 0.2586, 0.5544], ["Si", 0.1495, 0.8989, 0.6007], ["O", 0.2765, 0.2041, 0.5465], ["O", 0.8159, 0.6355, 0.9394], ["O", 0.2792, 0.4311, 0.5585], ["O", 0.5555, 0.2781, 0.6417], ["O", 0.7447, 0.69, 0.6263], ["Al", 0.0513, 0.4389, 0.5463], ["Si", 0.8515, 0.1227, 0.0187], ["O", 0.162, 0.2296, 0.725], ["Al", 0.7705, 0.8742, 0.3599], ["Al", 0.2102, 0.2842, 0.0047], ["O", 0.0095, 0.3719, 0.2001], ["Si", 0.5746, 0.2734, 0.7723], ["O", 0.7425, 0.2874, 0.4935], ["Al", 0.9496, 0.8845, 0.4705], ["Si", 0.019, 0.2395, 0.1673], ["O", 0.8871, 0.7715, 0.3972], ["O", 0.5346, 0.1169, 0.1925], ["Si", 0.3371, 0.4782, 0.1301], ["O", 0.5656, 0.7323, 0.2888], ["Si", 0.1676, 0.3539, 0.7761], ["O", 0.3327, 0.0944, 0.7373], ["O", 0.8622, 0.5246, 0.1196], ["O", 0.9362, 0.9609, 0.8154], ["Si", 0.3229, 0.498, 0.665], ["O", 0.2641, 0.6181, 0.6767], ["Si", 0.9388, 0.8638, 0.7299], ["O", 0.8871, 0.7527, 0.791], ["Al", 0.1921, 0.8449, 0.9364], ["O", 0.0214, 0.5771, 0.5181], ["Al", 0.5536, 0.9845, 0.2286], ["Si", 0.3071, 0.7442, 0.7094], ["O", 0.3989, 0.7486, 0.4468], ["O", 0.4958, 0.1878, 0.8422], ["O", 0.0613, 0.8379, 0.6853], ["O", 0.4535, 0.5146, 0.6538], ["Si", 0.727, 0.825, 0.6038], ["Al", 0.5554, 0.7689, 0.7834], ["O", 0.6588, 0.3182, 0.1994], ["O", 0.3278, 0.3891, 0.0259], ["O", 0.7774, 0.1712, 0.312], ["O", 0.5268, 0.8831, 0.1191], ["O", 0.0888, 0.8914, 0.481], ["O", 0.3408, 0.3219, 0.3787], ["Al", 0.5851, 0.4133, 0.1197], ["Si", 0.8321, 0.2444, 0.8012], ["O", 0.2294, 0.4747, 0.2067], ["O", 0.3218, 0.2112, 0.9322], ["O", 0.4556, 0.4399, 0.1947], ["Si", 0.8936, 0.1222, 0.3535], ["O", 0.1491, 0.9815, 0.9381], ["O", 0.9204, 0.377, 0.5678], ["Al", 0.4461, 0.8788, 0.9959], ["Si", 0.7622, 0.5955, 0.0617], ["Al", 0.7753, 0.6535, 0.7933], ["O", 0.2568, 0.779, 0.8282], ["O", 0.8439, 0.1999, 0.6736], ["O", 0.6984, 0.266, 0.8147], ["O", 0.0434, 0.801, 0.9586], ["O", 0.1646, 0.6847, 0.1574], ["O", 0.6563, 0.8535, 0.7121], ["O", 0.9968, 0.1524, 0.2713], ["Al", 0.9635, 0.4731, 0.7823], ["Si", 0.3301, 0.6493, 0.3848], ["O", 0.5243, 0.3928, 0.8286], ["Al", 0.4469, 0.4121, 0.3471], ["Si", 0.7756, 0.5583, 0.5932], ["O", 0.0829, 0.4308, 0.6995], ["O", 0.9157, 0.0071, 0.0418], ["O", 0.8637, 0.8767, 0.6097], ["Si", 0.2919, 0.7127, 0.1319], ["O", 0.02, 0.5697, 0.8693], ["O", 0.6651, 0.4774, 0.6205], ["O", 0.6287, 0.6292, 0.7953], ["O", 0.6513, 0.5207, 0.0536], ["O", 0.8786, 0.9823, 0.3806], ["O", 0.9894, 0.5642, 0.2899], ["O", 0.4398, 0.746, 0.7054], ["O", 0.2914, 0.4128, 0.7701], ["Al", 0.9299, 0.624, 0.4198], ["Al", 0.1384, 0.5793, 0.2579], ["Al", 0.9633, 0.6897, 0.9114], ["Si", 0.3814, 0.1086, 0.8603], ["O", 0.8455, 0.5439, 0.7124], ["O", 0.3069, 0.8172, 0.0445], ["O", 0.9257, 0.168, 0.4768], ["O", 0.1312, 0.3469, 0.9032], ["O", 0.6904, 0.911, 0.2465], ["O", 0.8657, 0.1498, 0.8868], ["O", 0.1409, 0.226, 0.1133], ["Al", 0.7217, 0.3091, 0.334], ["Al", 0.6212, 0.3553, 0.5395], ["O", 0.7221, 0.1262, 0.0493], ["O", 0.5307, 0.7988, 0.918], ["Al", 0.4341, 0.3183, 0.9374], ["Si", 0.4602, 0.7992, 0.3364], ["Si", 0.9134, 0.461, 0.2275], ["Si", 0.2333, 0.139, 0.6556], ["O", 0.4679, 0.9303, 0.3331], ["Si", 0.2538, 0.3218, 0.4792], ["O", 0.5794, 0.3717, 0.4005], ["O", 0.8955, 0.3569, 0.826]]}, "structure_after_r2scan": {"lattice_angstrom": [[11.923, 0.035, 0.133], [0.035, 11.99, 0.444], [0.133, 0.444, 12.191]], "sites_fractional": [["O", 0.3484, 0.732, 0.25], ["Al", 0.6269, 0.1977, 0.1258], ["O", 0.4078, 0.0035, 0.9415], ["O", 0.7329, 0.7123, 0.1195], ["Al", 0.6351, 0.7901, 0.1812], ["O", 0.1229, 0.3562, 0.4706], ["Al", 0.0033, 0.9482, 0.9363], ["O", 0.4123, 0.5405, 0.3636], ["O", 0.2692, 0.8396, 0.6154], ["Al", 0.5656, 0.5149, 0.7325], ["O", 0.6952, 0.866, 0.483], ["O", 0.8027, 0.5702, 0.4643], ["O", 0.8146, 0.4144, 0.3125], ["O", 0.1945, 0.6094, 0.369], ["O", 0.5496, 0.3008, 0.0338], ["O", 0.1696, 0.0396, 0.6264], ["O", 0.3605, 0.602, 0.0835], ["O", 0.9288, 0.2165, 0.0757], ["Si", 0.8633, 0.262, 0.5562], ["Si", 0.1562, 0.9102, 0.6009], ["O", 0.284, 0.2241, 0.5667], ["O", 0.8106, 0.6391, 0.9354], ["O", 0.2846, 0.4511, 0.5468], ["O", 0.5491, 0.284, 0.6437], ["O", 0.7526, 0.689, 0.6237], ["Al", 0.0466, 0.4468, 0.5501], ["Si", 0.859, 0.1171, 0.0238], ["O", 0.1509, 0.2262, 0.7348], ["Al", 0.7745, 0.8832, 0.3616], ["Al", 0.213, 0.2911, 0.0057], ["O", 0.9989, 0.3735, 0.1951], ["Si", 0.5736, 0.2767, 0.7708], ["O", 0.7402, 0.2884, 0.5004], ["Al", 0.9571, 0.8858, 0.4691], ["Si", 0.019, 0.2432, 0.1662], ["O", 0.8939, 0.7797, 0.3948], ["O", 0.532, 0.1147, 0.1952], ["Si", 0.3358, 0.4725, 0.1258], ["O", 0.5628, 0.726, 0.2948], ["Si", 0.1648, 0.3511, 0.7745], ["O", 0.33, 0.1004, 0.7516], ["O", 0.8588, 0.5312, 0.1191], ["O", 0.9262, 0.955, 0.813], ["Si", 0.3243, 0.5026, 0.6575], ["O", 0.2655, 0.6212, 0.6778], ["Si", 0.9398, 0.8655, 0.727], ["O", 0.8935, 0.7462, 0.7823], ["Al", 0.1915, 0.8387, 0.9303], ["O", 0.0172, 0.5863, 0.5171], ["Al", 0.5487, 0.9786, 0.2264], ["Si", 0.3091, 0.7445, 0.7102], ["O", 0.3815, 0.7311, 0.4407], ["O", 0.4964, 0.1908, 0.8491], ["O", 0.0668, 0.8486, 0.6884], ["O", 0.4562, 0.5195, 0.6477], ["Si", 0.7327, 0.8251, 0.6027], ["Al", 0.5569, 0.7666, 0.7869], ["O", 0.6563, 0.3158, 0.2038], ["O", 0.3322, 0.3921, 0.0208], ["O", 0.7723, 0.174, 0.3244], ["O", 0.5296, 0.881, 0.1197], ["O", 0.0951, 0.9057, 0.4843], ["O", 0.3359, 0.3243, 0.3819], ["Al", 0.5841, 0.41, 0.1175], ["Si", 0.8337, 0.2397, 0.8008], ["O", 0.2231, 0.4638, 0.1974], ["O", 0.3232, 0.213, 0.941], ["O", 0.4521, 0.4278, 0.19], ["Si", 0.8923, 0.1294, 0.3618], ["O", 0.1463, 0.975, 0.9235], ["O", 0.9142, 0.3838, 0.5653], ["Al", 0.451, 0.8754, 0.9983], ["Si", 0.7568, 0.6006, 0.0591], ["Al", 0.777, 0.6514, 0.7873], ["O", 0.2553, 0.7711, 0.8274], ["O", 0.8542, 0.1987, 0.6776], ["O", 0.6992, 0.2656, 0.8061], ["O", 0.0407, 0.7928, 0.953], ["O", 0.1628, 0.6796, 0.1523], ["O", 0.6642, 0.8473, 0.7124], ["O", 0.9943, 0.1579, 0.2749], ["Al", 0.9636, 0.47, 0.7892], ["Si", 0.3231, 0.6352, 0.3738], ["O", 0.5254, 0.3942, 0.8261], ["Al", 0.4476, 0.4062, 0.3415], ["Si", 0.783, 0.5571, 0.5929], ["O", 0.0791, 0.433, 0.6992], ["O", 0.9223, 0.9984, 0.0419], ["O", 0.8691, 0.8778, 0.6058], ["Si", 0.2916, 0.7086, 0.1287], ["O", 0.0155, 0.5616, 0.8742], ["O", 0.6688, 0.4782, 0.6211], ["O", 0.629, 0.626, 0.7935], ["O", 0.6472, 0.5246, 0.054], ["O", 0.8806, 0.9889, 0.3857], ["O", 0.984, 0.5608, 0.2885], ["O", 0.4432, 0.7451, 0.7095], ["O", 0.2905, 0.4047, 0.7556], ["Al", 0.9295, 0.6289, 0.4134], ["Al", 0.134, 0.5668, 0.2502], ["Al", 0.9622, 0.684, 0.9076], ["Si", 0.38, 0.1127, 0.8701], ["O", 0.8475, 0.5398, 0.7141], ["O", 0.3077, 0.8144, 0.038], ["O", 0.9259, 0.1753, 0.4788], ["O", 0.1324, 0.3488, 0.9017], ["O", 0.6898, 0.9075, 0.2494], ["O", 0.8608, 0.1421, 0.8911], ["O", 0.1456, 0.2347, 0.1201], ["Al", 0.7143, 0.3095, 0.3396], ["Al", 0.621, 0.3623, 0.5407], ["O", 0.7321, 0.1236, 0.0681], ["O", 0.5314, 0.7987, 0.917], ["Al", 0.4413, 0.3155, 0.9411], ["Si", 0.4521, 0.7888, 0.335], ["Si", 0.9062, 0.4637, 0.2284], ["Si", 0.2328, 0.1458, 0.6674], ["O", 0.4586, 0.92, 0.329], ["Si", 0.255, 0.3353, 0.4863], ["O", 0.5785, 0.3703, 0.402], ["O", 0.8979, 0.3484, 0.8282]]}, "run_times": ["r²SCAN and HSE06 on the channel in our DFT code, 2 runs (3 to 12 atoms): 8 to 30 s each on 16 vCPUs (AMD EPYC, Intel Xeon).", "melt, quench and vibrations of the glass with PET-MAD, 6 runs (121 atoms): 1,973 to 2,787 s each on 4 vCPUs (AMD EPYC).", "r²SCAN relaxation of the glass in our DFT code, 6 runs (121 atoms): 88 to 274 s each on 16 vCPUs (AMD EPYC).", "levels of the glass in our DFT code, once with HSE06 and twice with dielectric-dependent PBE0, 6 runs (121 atoms): 221 to 248 s each on 16 vCPUs (AMD EPYC).", "melt and quench of the film with PET-MAD, 16 runs (144 atoms): 880 to 1,830 s each on 4 vCPUs (AMD EPYC, Intel Xeon).", "relaxation of the sheet on the film with PET-MAD and D3, 16 runs (180 atoms): 346 to 1,349 s each on 4 vCPUs (AMD EPYC, Intel Xeon).", "r²SCAN+rVV10 relaxation of the stack in our DFT code, 16 runs (180 atoms): 44 to 125 s each on 16 vCPUs (AMD EPYC, Intel Xeon)."]}